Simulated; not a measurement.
{"formula": "Ag3AuSe2", "space_group": "I4_132", "property": "point defect", "of": {"defect": "Ag vacancy"}, "method": {"name": "r²SCAN supercell at one k-point, searched from several starting structures in PBEsol, corrected for its size, and set against HSE06's band edges", "program": "VASP 6.6.1, with our DFT code for the band edges and the permittivity, and pydefect 0.10.1 for the correction"}, "notes": ["The remaining notes are on the crystal's structure and ground state.", "r²SCAN puts Cu's and Ag's filled d levels too high, so such a compound's gap is typically 0.6 to 1.1 eV too narrow, and can close."], "caution": "Some of these results are doubtful; see the notes after them.", "values": {"host_band_gap_eV": 0.89, "stable_charges": [0, -1], "transition_levels": [{"charges": "0/-1", "above_valence_band_eV": 0.04, "below_conduction_band_eV": 0.85, "kind": "shallow acceptor"}], "formation_energy_with_fermi_level_at_valence_band_top_eV": {"0": 0.6, "-1": 0.64}, "formation_energy_with_fermi_level_in_mid_gap_eV": 0.19, "growth_for_these_energies": {"favours_the_defect": "most", "chemical_potentials_from_elements_at_0_K_eV": {"Ag": -0.17}, "in_equilibrium_with": ["solid AgAuSe₂ from Alexandria"]}, "opposite_growth": {"chemical_potentials_from_elements_at_0_K_eV": {"Ag": -0.04}, "in_equilibrium_with": ["solid Ag₂Se from the Materials Project", "solid Ag₃Au from the Materials Project"], "adds_to_formation_energy_eV": 0.14}}, "structure": {"cell": {"a": 10.036}, "sites": [["Ag", "24f", 0.3708, 0, 0.25], ["Au", "8a", 0.125, 0.125, 0.125], ["Se", "16e", 0.2675, 0.2675, 0.2675]], "relaxed_in": "r²SCAN", "starting_structure": "a measured one from the Crystallography Open Database"}, "ground_state": {"method": "r²SCAN", "program": "our DFT code", "energy_above_hull_meV_per_atom": 0, "magnetic_order": "none"}, "notes_on_the_results": {"notes": ["Charges from +1 to −1 were calculated, in a supercell of 48 atoms whose images lie 10.0 Å apart. There, at one mean-value k-point, away from Γ, VASP relaxed seven defect structures with PBEsol, and then, with r²SCAN, the best at each charge that the defect held. A relaxation stops, often at its first step in the second functional, once it is predicted to gain under 4 meV more in the first or 8 meV in the second, and that gain is counted. One that runs out of steps may have up to 50 meV left. The size correction (after Kumagai and Oba) uses a static permittivity of 21, from our DFT code's perturbation theory with r²SCAN. That functional gives this crystal a direct gap of only 0.43 eV, so the permittivity is a rough one, from a coarse k-mesh that avoids the points of high symmetry.", "Aligned by the mean electrostatic potential, HSE06's valence-band top lies 0.37 eV below r²SCAN's, and its conduction-band bottom 0.12 eV above r²SCAN's, whose gap is 0.40 eV with the supercell's settings. These values leave out spin–orbit coupling, which widens the ground state's gap by 0.02 eV. Unless it is said below, a deep level stays put while those edges move, so its depth changes by that edge's shift.", "The level (0/−1) is shallow: no deeper state of its hole was found by a search that began in PBEsol, and a hydrogen-like model with a calculated band mass of 1.1 free-electron masses binds it by roughly 0.035 eV.", "At a charge of −1, its 4 nearest Se (at first 2.76 to 2.88 Å away) move about 0.05 Å inwards, its 4 nearest Ag (at first 3.04 to 3.11 Å away) move about 0.05 Å inwards, and its 2 nearest Au (at first 3.04 Å away) move by under 0.05 Å on average.", "With the Fermi level less than 0.25 eV below the conduction-band bottom its energy is below zero, so it would form until it had pushed the Fermi level back.", "The remaining notes are on the crystal's structure and ground state.", "The ground state's band edges weren't searched for again with spin–orbit coupling, so its gap with that may be too wide."], "on_the_method": {"known_error": "This sort of defect wasn't checked systematically, but donors' levels deeper than 0.1 eV were 0.4 eV from measured ones on average, and anion vacancies' 0.6 eV; formation energies were 0.5 eV off for Schottky and Frenkel pairs, nearly all in halides, and a like calculation of neutral oxygen vacancies was 0.8 eV off."}}, "run_times": {"this_property": ["Our DFT code, HSE06 single point, 2 runs (24 atoms, 3×3×3 k-mesh): 1.7 min each on 16 vCPUs (AMD EPYC).", "Our DFT code, r²SCAN single point with band energies (24 atoms, 32 k-points, bands at 4 k-points): 22 s on 4 vCPUs (AMD EPYC).", "Our DFT code, r²SCAN DFPT permittivity and Born charges with their ground state (24 atoms, 3×3×3 k-mesh): 12 min on 16 vCPUs (AMD EPYC).", "Our DFT code, r²SCAN DFPT Γ-point phonons with their ground state (24 atoms, 3×3×3 k-mesh): 35 min on 16 vCPUs (AMD EPYC).", "pydefect, finite-size charge corrections, 6 runs: 2 to 3 s each on 4 vCPUs (AMD EPYC), summing to 17 s.", "Its runs, timed or not, include those on the perfect crystal, and any on an element, but not those behind its hull of competing phases."]}}